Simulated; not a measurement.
{"material": "amorphous Si₀.₈Zr₀.₂O₂ on monolayer WSe₂", "family": "amorphous insulators on monolayer channels", "design": {"channel": "WSe2", "host": "Si", "guest": "Zr", "share": 0.2, "nitrogen": 0}, "what": "one periodic stack of amorphous Si₀.₈Zr₀.₂O₂ and monolayer WSe₂, with two interfaces", "formula": "W12Zr9H8O94Se24Si36", "method": "A stack is periodic, with one perfect trigonal prismatic sheet of 12 formula units between the two faces of a film of the insulator. The film was melted and quenched alone by the learned potential PET-MAD, with every mass set to 25 u, and four hydrogens on each face, which extra anions balance (two H₂O in an oxide). Restraints kept it within 21 Å, the anions apart, and each hydrogen on an anion near its face. That potential, with D3's dispersion, laid the sheet on the film and set the stack's height. Then r²SCAN+rVV10 relaxed its atoms for up to about eight steps at Γ, and r²SCAN at one other k-point lined up the sheet and the film's middle by the potentials at their atoms. The insulator's edges are medians over 6 cells of the glass alone, which PET-MAD quenched and r²SCAN relaxed. They are from PBE0 with 1/ε∞ of exact exchange, in one snapshot of PET-MAD's zero-point and 300 K vibrations. The sheet is cut from the 2H crystal, as r²SCAN+rVV10 relaxes that. Its edges are the free sheet's in HSE06, each moved as spin–orbit coupling moves r²SCAN's. The code is our DFT code, but for the crystal, the spin–orbit shifts and the glass's ε∞, which are VASP's.", "check_against_measurements": {"summary": "This method failed its check, against 20 barriers for holes by photoemission on MoS₂ and WS₂ of one or more layers. A change of insulator was 1.31 eV off (root mean square), where 0.5 was allowed and predicting no change gives 1.28. The values were 1.0 eV off, and the worst, one each of TiO₂ and ZnO, 2.5 eV. Three changes of channel on silica were 0.95 eV off, against 0.57. Six conduction edges by internal photoemission were from 0.4 eV too low to 1.4 eV too high. These figures are from before hydrogen was tethered to the anions in the melt. The channel's gap, which the barrier for electrons subtracts, is unchecked, as are the density, the permittivity and the bonds.", "properties": {}}, "caveats": ["The barriers rest on the dipoles of the film's faces, which the potential and the assumed amount of hydrogen set, and the standard errors leave that out. The potential feels no long-range field, and nothing keeps a film unpolarised. So a stack's barriers are for the film's middle, between faces whose own can differ by 2 eV. An insulator that is grown on a sheet may meet it quite differently, and its screening of the sheet's gap isn't included.", "A stack has a gap if r²SCAN gives it over 0.3 eV at its one k-point. The others are averaged in, and the mean is unsound if they are the majority.", "By our own rule, a cell is partly crystallised if its cations' strongest Bragg peak is over half a perfect crystal's. Glassy ones have 0.15 to 0.4 of it, and some lie between.", "The hybrid's gaps of these glasses can miss those of real films by about 2 eV either way. Silica's is 9.9 eV against a measured 8.9 (Afanas'ev and Stesmans, 2000).", "The quick quench leaves defects in some films, such as molecules of water, or silicon with under four anions."], "against_photoemission": "This very pair wasn't compared. In the check's SiO₂ on multilayer WSe₂, the insulator's conduction edge over the channel's valence edge is 0.41 eV below one group's measured value. This design may miss by another amount.", "this_stack": {"electron_barrier_ev": 2.468, "hole_barrier_ev": 4.75, "r2scan_gap_at_one_k_point_ev": 2.292}, "mean_of_all_stacks": {"electron_barrier_ev": 2.166, "hole_barrier_ev": 5.052, "percent_with_a_gap": 100.0}, "partly_crystallised": false, "strongest_bragg_peak_of_the_cations": 0.221, "closest_pair_across_without_hydrogen": {"atoms": "Se–O", "angstrom": 3.04}, "hydrogens_on_no_anion": 0, "oxygens_with_two_or_more_hydrogens": 0, "silicons_with_under_four_anions": 0, "quench_ps": 13.8, "structure_from_learned_potential": {"lattice_angstrom": [[11.424, 0.0, 0.0], [-5.712, 9.894, 0.0], [0.0, 0.0, 29.529]], "sites_fractional": [["W", 0.1717, 0.6881, 0.058], ["Se", 0.8379, 0.354, 0.0027], ["Se", 0.8401, 0.3553, 0.1151], ["W", 0.3378, 0.0211, 0.0591], ["Se", 0.0044, 0.6868, 0.0019], ["Se", 0.0056, 0.6886, 0.1146], ["W", 0.1713, 0.1868, 0.0584], ["Se", 0.8383, 0.8538, 0.0018], ["Se", 0.8381, 0.8545, 0.1132], ["W", 0.3387, 0.5212, 0.0582], ["Se", 0.0059, 0.1882, 0.0017], ["Se", 0.0045, 0.1875, 0.1142], ["W", 0.5053, 0.8542, 0.0584], ["Se", 0.1718, 0.5209, 0.0018], ["Se", 0.1721, 0.522, 0.114], ["W", 0.5054, 0.3552, 0.0595], ["Se", 0.1733, 0.0215, 0.002], ["Se", 0.1707, 0.0206, 0.1151], ["W", 0.6705, 0.6868, 0.0582], ["Se", 0.3393, 0.3537, 0.0025], ["Se", 0.337, 0.3542, 0.1148], ["W", 0.8385, 0.0218, 0.0578], ["Se", 0.505, 0.6876, 0.0018], ["Se", 0.5047, 0.6875, 0.1147], ["W", 0.6726, 0.1879, 0.0594], ["Se", 0.3391, 0.8558, 0.0022], ["Se", 0.3381, 0.8537, 0.1148], ["W", 0.8384, 0.5213, 0.0587], ["Se", 0.5064, 0.1891, 0.0042], ["Se", 0.505, 0.1875, 0.1157], ["W", 0.0063, 0.8548, 0.058], ["Se", 0.6711, 0.5201, 0.0027], ["Se", 0.6725, 0.5223, 0.1152], ["W", 0.0056, 0.3544, 0.0583], ["Se", 0.6713, 0.0222, 0.0022], ["Se", 0.6722, 0.0201, 0.1149], ["Zr", 0.4921, 0.9225, 0.3193], ["O", 0.0932, 0.7244, 0.6195], ["Si", 0.8238, 0.5007, 0.7825], ["O", 0.6198, 0.852, 0.3227], ["O", 0.427, 0.1459, 0.317], ["Si", 0.7014, 0.386, 0.2761], ["O", 0.6857, 0.7496, 0.7782], ["O", 0.1174, 0.7079, 0.7103], ["Si", 0.6375, 0.4208, 0.8614], ["Si", 0.5397, 0.1228, 0.4438], ["Zr", 0.8019, 0.0532, 0.437], ["Si", 0.5592, 0.2086, 0.3514], ["Si", 0.341, 0.5899, 0.7068], ["O", 0.6575, 0.8657, 0.4496], ["O", 0.0953, 0.9832, 0.3705], ["O", 0.0463, 0.1387, 0.2221], ["O", 0.5863, 0.892, 0.7429], ["O", 0.233, 0.7834, 0.8001], ["Si", 0.6612, 0.283, 0.6193], ["O", 0.5955, 0.5268, 0.5836], ["Si", 0.6665, 0.8265, 0.5015], ["O", 0.3642, 0.0476, 0.8246], ["O", 0.499, 0.6348, 0.7152], ["O", 0.293, 0.3267, 0.2318], ["O", 0.0439, 0.7667, 0.3244], ["Si", 0.106, 0.5708, 0.4172], ["O", 0.3377, 0.8433, 0.5091], ["O", 0.5114, 0.9484, 0.5758], ["O", 0.175, 0.8903, 0.4584], ["O", 0.1574, 0.1683, 0.7967], ["O", 0.2305, 0.1139, 0.8829], ["O", 0.7437, 0.8511, 0.6939], ["O", 0.8967, 0.555, 0.6713], ["O", 0.4166, 0.3176, 0.5227], ["O", 0.5736, 0.132, 0.6377], ["O", 0.9931, 0.8256, 0.6766], ["O", 0.3013, 0.814, 0.3395], ["O", 0.088, 0.8965, 0.5629], ["O", 0.684, 0.1326, 0.4437], ["O", 0.3072, 0.7047, 0.5842], ["Si", 0.3326, 0.3239, 0.4771], ["Si", 0.2527, 0.5507, 0.602], ["Si", 0.0047, 0.534, 0.5062], ["O", 0.8493, 0.8322, 0.3346], ["O", 0.1268, 0.4388, 0.4209], ["O", 0.2976, 0.2031, 0.4426], ["Si", 0.4487, 0.1238, 0.2625], ["O", 0.9003, 0.8902, 0.881], ["O", 0.9507, 0.4788, 0.774], ["O", 0.3463, 0.0921, 0.5666], ["O", 0.3402, 0.7274, 0.7245], ["O", 0.7111, 0.6158, 0.6633], ["O", 0.3237, 0.0949, 0.2303], ["Zr", 0.0328, 0.4428, 0.2674], ["Si", 0.6294, 0.7778, 0.7324], ["O", 0.8498, 0.0174, 0.2825], ["O", 0.5326, 0.2206, 0.4043], ["O", 0.7291, 0.4846, 0.7388], ["O", 0.1432, 0.6351, 0.2801], ["O", 0.9807, 0.543, 0.4517], ["Si", 0.9392, 0.3621, 0.582], ["O", 0.3283, 0.4975, 0.5693], ["O", 0.8439, 0.394, 0.2655], ["Si", 0.742, 0.5042, 0.6847], ["O", 0.1403, 0.1351, 0.5574], ["Si", 0.4122, 0.8117, 0.549], ["O", 0.8911, 0.6573, 0.7998], ["O", 0.0467, 0.675, 0.53], ["O", 0.4672, 0.893, 0.6648], ["O", 0.5109, 0.759, 0.5266], ["O", 0.4598, 0.1171, 0.9062], ["Zr", 0.1437, 0.616, 0.7606], ["O", 0.0588, 0.0592, 0.7141], ["Si", 0.9575, 0.001, 0.2508], ["O", 0.4736, 0.9951, 0.2608], ["O", 0.0765, 0.5839, 0.3644], ["Zr", 0.4964, 0.5504, 0.5329], ["Si", 0.7827, 0.9314, 0.3293], ["Si", 0.0192, 0.739, 0.5746], ["O", 0.9467, 0.2365, 0.4737], ["O", 0.4228, 0.9681, 0.4312], ["O", 0.1803, 0.2999, 0.49], ["Si", 0.4558, 0.8847, 0.7191], ["Si", 0.0123, 0.8885, 0.3288], ["Si", 0.4695, 0.2122, 0.5387], ["O", 0.3015, 0.5554, 0.6544], ["O", 0.2202, 0.4942, 0.7412], ["O", 0.0585, 0.9768, 0.2827], ["O", 0.8836, 0.8693, 0.2184], ["Si", 0.7195, 0.6477, 0.6091], ["O", 0.0014, 0.2042, 0.8793], ["Si", 0.1932, 0.0456, 0.5819], ["O", 0.6736, 0.5775, 0.8603], ["O", 0.504, 0.1605, 0.4927], ["Si", 0.0462, 0.9835, 0.6666], ["O", 0.0963, 0.3932, 0.2114], ["O", 0.1809, 0.9627, 0.761], ["Zr", 0.0614, 0.0866, 0.8548], ["O", 0.8611, 0.6749, 0.5867], ["O", 0.5832, 0.2634, 0.2468], ["Si", 0.3793, 0.1475, 0.8657], ["O", 0.6811, 0.6968, 0.5092], ["O", 0.8185, 0.3252, 0.6173], ["Si", 0.7726, 0.9087, 0.6427], ["O", 0.184, 0.0493, 0.6369], ["O", 0.4772, 0.307, 0.8549], ["O", 0.783, 0.9711, 0.5219], ["O", 0.6839, 0.388, 0.9101], ["O", 0.6995, 0.5214, 0.2612], ["Zr", 0.1333, 0.0243, 0.434], ["Zr", 0.8026, 0.748, 0.8255], ["Si", 0.1375, 0.2937, 0.2389], ["O", 0.2398, 0.7077, 0.4329], ["O", 0.6694, 0.3532, 0.3302], ["Si", 0.0267, 0.7046, 0.6692], ["O", 0.6013, 0.2888, 0.5701], ["Zr", 0.9803, 0.1201, 0.5271], ["Si", 0.1467, 0.7084, 0.3275], ["O", 0.8282, 0.0315, 0.3725], ["O", 0.9781, 0.0282, 0.4607], ["O", 0.9464, 0.2303, 0.5687], ["O", 0.423, 0.4815, 0.4682], ["O", 0.6063, 0.0955, 0.3484], ["Si", 0.2928, 0.8515, 0.4581], ["O", 0.7227, 0.3996, 0.821], ["O", 0.4107, 0.9781, 0.7451], ["Si", 0.5669, 0.9933, 0.6266], ["Si", 0.096, 0.3697, 0.4707], ["O", 0.9632, 0.9413, 0.7996], ["O", 0.6408, 0.3676, 0.6586], ["O", 0.7131, 0.0063, 0.632], ["O", 0.9348, 0.9953, 0.6358], ["O", 0.892, 0.4184, 0.5381], ["O", 0.102, 0.3228, 0.2899], ["O", 0.1235, 0.4924, 0.5052], ["Si", 0.2956, 0.9395, 0.7841], ["Si", 0.0911, 0.0345, 0.7651], ["O", 0.0878, 0.4705, 0.6018], ["O", 0.7088, 0.7848, 0.6069], ["H", 0.3047, 0.1686, 0.2287], ["H", 0.8352, 0.8703, 0.1918], ["H", 0.3656, 0.4072, 0.245], ["H", 0.7571, 0.6055, 0.2763], ["H", 0.8746, 0.8718, 0.9124], ["H", 0.6308, 0.2933, 0.9179], ["H", 0.4264, 0.0243, 0.9141], ["H", 0.9713, 0.2679, 0.8751]]}, "structure_after_r2scan": {"lattice_angstrom": [[11.424, 0.0, 0.0], [-5.712, 9.894, 0.0], [0.0, 0.0, 29.529]], "sites_fractional": [["W", 0.1299, 0.7292, 0.0601], ["Se", 0.7982, 0.3958, 0.0048], ["Se", 0.7966, 0.3958, 0.1175], ["W", 0.297, 0.0631, 0.0601], ["Se", 0.9627, 0.7282, 0.0035], ["Se", 0.964, 0.7293, 0.1169], ["W", 0.1292, 0.2281, 0.0604], ["Se", 0.7966, 0.8953, 0.0038], ["Se", 0.7959, 0.8954, 0.1155], ["W", 0.2963, 0.5625, 0.0605], ["Se", 0.9636, 0.2299, 0.0038], ["Se", 0.9622, 0.2275, 0.117], ["W", 0.4636, 0.8957, 0.0602], ["Se", 0.1295, 0.5616, 0.0039], ["Se", 0.1304, 0.5641, 0.1171], ["W", 0.4638, 0.396, 0.0605], ["Se", 0.13, 0.0627, 0.0035], ["Se", 0.1304, 0.0617, 0.1169], ["W", 0.6286, 0.7271, 0.06], ["Se", 0.2964, 0.3954, 0.004], ["Se", 0.2966, 0.3955, 0.1167], ["W", 0.7963, 0.0634, 0.06], ["Se", 0.4625, 0.7283, 0.0036], ["Se", 0.4633, 0.729, 0.1169], ["W", 0.6296, 0.229, 0.0607], ["Se", 0.2969, 0.8961, 0.0036], ["Se", 0.2968, 0.8961, 0.1167], ["W", 0.7967, 0.5626, 0.0606], ["Se", 0.4639, 0.2305, 0.004], ["Se", 0.4628, 0.229, 0.1172], ["W", 0.9645, 0.8955, 0.0601], ["Se", 0.6302, 0.5614, 0.0035], ["Se", 0.63, 0.5624, 0.1172], ["W", 0.964, 0.3956, 0.0611], ["Se", 0.6298, 0.0632, 0.0037], ["Se", 0.6297, 0.0621, 0.117], ["Zr", 0.4996, 0.9084, 0.3191], ["O", 0.1036, 0.7172, 0.6192], ["Si", 0.8341, 0.4915, 0.7826], ["O", 0.6261, 0.8363, 0.3227], ["O", 0.4406, 0.1344, 0.3166], ["Si", 0.7102, 0.3758, 0.2746], ["O", 0.6984, 0.7385, 0.7772], ["O", 0.1286, 0.6942, 0.7097], ["Si", 0.6436, 0.4094, 0.86], ["Si", 0.5512, 0.1146, 0.4433], ["Zr", 0.8161, 0.0494, 0.4336], ["Si", 0.5729, 0.196, 0.3506], ["Si", 0.352, 0.5775, 0.7056], ["O", 0.6775, 0.8657, 0.4514], ["O", 0.1021, 0.9667, 0.3696], ["O", 0.0453, 0.129, 0.219], ["O", 0.5939, 0.8781, 0.7437], ["O", 0.2437, 0.7681, 0.7991], ["Si", 0.6708, 0.2735, 0.6193], ["O", 0.6035, 0.5183, 0.583], ["Si", 0.6818, 0.8204, 0.5029], ["O", 0.3773, 0.0298, 0.8253], ["O", 0.5103, 0.6245, 0.7141], ["O", 0.2947, 0.302, 0.2339], ["O", 0.0527, 0.7585, 0.319], ["Si", 0.1143, 0.5658, 0.417], ["O", 0.3501, 0.8359, 0.5095], ["O", 0.5247, 0.941, 0.5759], ["O", 0.1867, 0.8848, 0.4595], ["O", 0.1705, 0.1555, 0.7987], ["O", 0.2449, 0.0934, 0.8842], ["O", 0.754, 0.843, 0.6936], ["O", 0.9066, 0.5465, 0.67], ["O", 0.4258, 0.3068, 0.5216], ["O", 0.5841, 0.1228, 0.6381], ["O", 0.0055, 0.8168, 0.6774], ["O", 0.3078, 0.809, 0.3398], ["O", 0.0944, 0.8884, 0.5628], ["O", 0.6961, 0.1255, 0.4432], ["O", 0.3193, 0.6967, 0.584], ["Si", 0.3431, 0.3143, 0.4757], ["Si", 0.2632, 0.5415, 0.6011], ["Si", 0.0144, 0.5265, 0.506], ["O", 0.858, 0.821, 0.3318], ["O", 0.1355, 0.4335, 0.4201], ["O", 0.3063, 0.1917, 0.4417], ["Si", 0.4598, 0.111, 0.2619], ["O", 0.9099, 0.8773, 0.8817], ["O", 0.9595, 0.4679, 0.7726], ["O", 0.3542, 0.0808, 0.5654], ["O", 0.3495, 0.7141, 0.723], ["O", 0.7209, 0.6069, 0.6628], ["O", 0.3306, 0.074, 0.231], ["Zr", 0.0438, 0.4402, 0.2595], ["Si", 0.64, 0.7668, 0.7321], ["O", 0.8499, 0.0007, 0.2791], ["O", 0.5452, 0.2116, 0.4034], ["O", 0.7406, 0.4778, 0.7385], ["O", 0.1586, 0.6252, 0.2803], ["O", 0.9893, 0.5366, 0.4518], ["Si", 0.9494, 0.3545, 0.5814], ["O", 0.3364, 0.4876, 0.5673], ["O", 0.855, 0.3943, 0.2601], ["Si", 0.7529, 0.4963, 0.6845], ["O", 0.1525, 0.129, 0.5566], ["Si", 0.425, 0.8043, 0.5492], ["O", 0.9027, 0.6477, 0.8003], ["O", 0.0581, 0.6675, 0.5302], ["O", 0.4816, 0.8823, 0.6646], ["O", 0.5241, 0.752, 0.5267], ["O", 0.4824, 0.11, 0.9061], ["Zr", 0.1536, 0.6002, 0.7602], ["O", 0.0722, 0.0501, 0.7151], ["Si", 0.9627, 0.9909, 0.2479], ["O", 0.4886, 0.9848, 0.2608], ["O", 0.0829, 0.5829, 0.3652], ["Zr", 0.5066, 0.5419, 0.5316], ["Si", 0.7895, 0.9182, 0.3267], ["Si", 0.0282, 0.7308, 0.5746], ["O", 0.9571, 0.2279, 0.4723], ["O", 0.4339, 0.9596, 0.4314], ["O", 0.1917, 0.2931, 0.4879], ["Si", 0.4651, 0.8715, 0.7189], ["Si", 0.0212, 0.8798, 0.3258], ["Si", 0.4786, 0.2021, 0.5382], ["O", 0.3131, 0.5439, 0.653], ["O", 0.2313, 0.4801, 0.7395], ["O", 0.0672, 0.9763, 0.2816], ["O", 0.8963, 0.8584, 0.2159], ["Si", 0.7281, 0.6386, 0.6088], ["O", 0.0264, 0.1922, 0.8853], ["Si", 0.202, 0.0372, 0.5816], ["O", 0.6767, 0.5649, 0.8568], ["O", 0.5161, 0.1524, 0.4924], ["Si", 0.0584, 0.9748, 0.6674], ["O", 0.1201, 0.3912, 0.2064], ["O", 0.1908, 0.9493, 0.7619], ["Zr", 0.0768, 0.0719, 0.8573], ["O", 0.8694, 0.6654, 0.5859], ["O", 0.5914, 0.2521, 0.2459], ["Si", 0.3943, 0.1317, 0.8662], ["O", 0.6912, 0.6867, 0.5082], ["O", 0.8278, 0.3146, 0.6165], ["Si", 0.7842, 0.9006, 0.6426], ["O", 0.1951, 0.0411, 0.6367], ["O", 0.4858, 0.2904, 0.8529], ["O", 0.7975, 0.9575, 0.5269], ["O", 0.6902, 0.3869, 0.9099], ["O", 0.6971, 0.5078, 0.2638], ["Zr", 0.1406, 0.0131, 0.4328], ["Zr", 0.8126, 0.7375, 0.8259], ["Si", 0.1435, 0.2826, 0.2359], ["O", 0.2493, 0.7004, 0.4337], ["O", 0.6872, 0.3372, 0.3286], ["Si", 0.0382, 0.6953, 0.6694], ["O", 0.609, 0.2786, 0.5702], ["Zr", 0.99, 0.1102, 0.5265], ["Si", 0.1549, 0.7005, 0.3263], ["O", 0.8395, 0.0215, 0.3696], ["O", 0.9864, 0.0198, 0.4599], ["O", 0.9587, 0.2244, 0.5669], ["O", 0.4353, 0.4719, 0.4669], ["O", 0.6163, 0.0797, 0.3492], ["Si", 0.3038, 0.8446, 0.4587], ["O", 0.7333, 0.3894, 0.8207], ["O", 0.4185, 0.9645, 0.7441], ["Si", 0.5801, 0.9853, 0.6268], ["Si", 0.1059, 0.3622, 0.4696], ["O", 0.9748, 0.9301, 0.8005], ["O", 0.6519, 0.3594, 0.6583], ["O", 0.7275, 0.0008, 0.6317], ["O", 0.9466, 0.9853, 0.6362], ["O", 0.9012, 0.4109, 0.5377], ["O", 0.0968, 0.3125, 0.2853], ["O", 0.132, 0.4831, 0.5047], ["Si", 0.3057, 0.9249, 0.7842], ["Si", 0.103, 0.0235, 0.7664], ["O", 0.0979, 0.4636, 0.6011], ["O", 0.7183, 0.7764, 0.6068], ["H", 0.3069, 0.1445, 0.2289], ["H", 0.8388, 0.8539, 0.1912], ["H", 0.3741, 0.3866, 0.241], ["H", 0.754, 0.5918, 0.2791], ["H", 0.881, 0.8634, 0.9129], ["H", 0.645, 0.2927, 0.9187], ["H", 0.4528, 0.0188, 0.9154], ["H", 0.9829, 0.2453, 0.8863]]}, "definitions": "The barrier for holes is the channel's valence edge less the insulator's, and that for electrons is the insulator's conduction edge less the channel's. By our own rule, the glass's valence edge passes over one filled level for every 20 anions, which in oxides usually puts it 0.2 to 0.7 eV under the highest, and with nitrogen can put it further. Its conduction edge passes over up to as many empty levels that are spread over fewer than ten atoms.", "run_times": ["r²SCAN and HSE06 on the channel in our DFT code, 2 runs (3 to 12 atoms): 24 to 45 s each on 16 vCPUs (AMD EPYC, Intel Xeon).", "melt, quench and vibrations of the glass with PET-MAD, 6 runs (105 atoms): 2,096 to 2,919 s each on 4 vCPUs (AMD EPYC).", "r²SCAN relaxation of the glass in our DFT code, 6 runs (105 atoms): 147 to 298 s each on 16 vCPUs (AMD EPYC, Intel Xeon).", "levels of the glass in our DFT code, once with HSE06 and twice with dielectric-dependent PBE0, 6 runs (105 atoms): 172 to 448 s each on 16 vCPUs (AMD EPYC, Intel Xeon).", "melt and quench of the film with PET-MAD, 16 runs (147 atoms): 1,331 to 2,833 s each on 4 vCPUs (AMD EPYC, Intel Xeon).", "relaxation of the sheet on the film with PET-MAD and D3, 16 runs (183 atoms): 484 to 774 s each on 4 vCPUs (AMD EPYC).", "r²SCAN+rVV10 relaxation of the stack in our DFT code, 16 runs (183 atoms): 76 to 252 s each on 16 vCPUs (AMD EPYC, Intel Xeon)."]}